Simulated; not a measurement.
{"formula": "La2CoRuGe2", "space_group": "P-4m2", "property": "Bader charges", "method": {"name": "r²SCAN, with Bader's analysis of the density", "program": "our DFT code", "known_error": "In our tests on over 100 crystals, our DFT code's and VASP's mean charges of an element differed by 0.01 e in the median, and by about 0.3 e at most, in perchlorates, where our DFT code's match a calculation with all the electrons."}, "notes": ["A Bader charge is not an oxidation state: in a salt it's usually smaller, and in an alloy it also counts how the atoms share the space.", "Our own script averages the atoms' charges, and gives any maximum of the density on a bond between two like atoms of a non-metal or metalloid to those atoms.", "Electrons between the atoms, as in an electride, count as an atom's unless the density has a maximum there.", "The remaining notes are on the crystal's structure and ground state.", "r²SCAN puts the magnetic metals Cr, Fe and Co too low in energy beside many of their compounds, so one that has been made can seem unstable, most of all where that element is among its competing phases."], "caution": "The crystal's structure or ground state is in some doubt; see the notes after the results.", "values": {"mean_charges_e": {"La": 1.24, "Co": -0.3, "Ru": -0.73, "Ge": -0.73}, "mean_basin_volumes_Å3": {"La": 25.6, "Co": 13.8, "Ru": 18.2, "Ge": 22.4}}, "structure": {"cell": {"a": 4.212, "c": 7.21}, "sites": [["La", "2g", 0, 0.5, 0.3079], ["Co", "1a", 0, 0, 0], ["Ru", "1b", 0.5, 0.5, 0], ["Ge", "2g", 0, 0.5, 0.8204]], "relaxed_in": "r²SCAN", "starting_structure": "a calculated one from the Open Quantum Materials Database"}, "ground_state": {"method": "r²SCAN", "program": "our DFT code", "energy_above_hull_meV_per_atom": 66, "magnetic_order": "antiferromagnetic", "kind_of_order_is_decided_in_this_method": false}, "notes_on_the_results": {"notes": ["The remaining notes are on the crystal's structure and ground state.", "The magnetic order is undecided, since the lowest states are too close to rank with confidence. Only some starts reach its moments, and DFT often gives such a metal moments that the real one lacks, so this one's may not be real."]}, "run_times": {"this_property": ["Our DFT code, r²SCAN single point with Bader charges (12 atoms, 432 k-points, spin-polarised): 86 s on 16 vCPUs (AMD EPYC)."]}}